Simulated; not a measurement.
{"formula": "In2SbP", "space_group": "Cm", "property": "band gap under pressure", "method": {"name": "r²SCAN+rVV10, from cells of slightly less and more volume with the shape and atoms relaxed, at 0 K", "program": "dft", "known_error": "In our tests of r²SCAN on nine mostly stiff crystals without moments, the gap's dE/d ln V was on average 1.0 eV from the measured one and its dE/dP 7 meV per GPa, though a soft crystal's error per GPa can be many times that."}, "notes": ["The remaining notes are on the crystal's structure and ground state.", "The ground state's two gaps alone don't show whether spin–orbit coupling has inverted the bands."], "caution": "Some of these results are doubtful; see the notes after them.", "structure": {"cell": {"a": 14.506, "b": 4.379, "c": 7.604, "beta": 100.09}, "sites": [["In", "2a", 0, 0, 0], ["In", "2a", 0.231, 0, 0.7496], ["In", "2a", 0.4771, 0, 0.4551], ["In", "2a", 0.7456, 0, 0.2123], ["Sb", "2a", 0.4272, 0, 0.7959], ["Sb", "2a", 0.6729, 0, 0.5327], ["P", "2a", 0.1799, 0, 0.0533], ["P", "2a", 0.9248, 0, 0.2823]], "relaxed_in": "r²SCAN+rVV10", "starting_structure": "a calculated one from the Alexandria database"}, "values": {"gap_slope_with_pressure_meV_per_GPa": 89.3, "gap_slope_with_log_volume_eV": -5.04, "least_direct_gap_slope_with_log_volume_eV": -5.04, "hydrostatic_bulk_modulus_GPa": 56.4}, "ground_state": {"method": "r²SCAN+rVV10", "program": "dft", "energy_above_hull_meV_per_atom": 33, "band_gap_eV": 0.22, "band_gap_with_spin_orbit_eV": 0.14, "magnetic_order": "none"}, "notes_on_the_results": {"notes": ["With 1% less and more volume (steps of 0.01 in ln V), and the shape and atoms relaxed, the pressure changes by +0.58 and −0.55 GPa, which is a bulk modulus of 56.4 GPa. Each 1% of volume changes a by 0.33%, b by 0.34% and c by 0.33%, and the angles too.", "The r²SCAN+rVV10 gap changes by +50 meV when squeezed and by −50 meV when stretched, so dE/d ln V is −5.04 eV and dE/dP is 89.3 meV per GPa.", "The gap stays direct, so the least direct gap has nearly the same slope.", "Spin–orbit coupling may invert the bands, and these values, which leave it out, could then be far off.", "The remaining notes are on the crystal's structure and ground state.", "In r²SCAN+rVV10, a gap as narrow as this crystal's is often half the real one, or less."]}, "run_times": {"this_property": ["r²SCAN+rVV10 relaxation in a fixed cell, 7 runs (8 atoms, 160 k-points): from 10 s (1 step) to 21 s (4 steps) on 16 vCPUs, summing to 1.8 min.", "r²SCAN+rVV10 single point with band energies, 3 runs (8 atoms, 96 k-points, bands at 141 k-points): 13 to 15 s each on 16 vCPUs (AMD EPYC), summing to 42 s.", "Together these used 40 vCPU-minutes."]}}